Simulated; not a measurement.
{"formula": "Ni(O2)2F2", "space_group": "Pca2_1", "property": "effective masses", "method": {"name": "r²SCAN+rVV10 without spin–orbit coupling or phonons, as the bare bands' conductivity masses, averaged over each edge's carriers at 300 K", "program": "The DFT code and BoltzTraP2 26.3.1", "known_error": "We have no test on magnets or on bands as narrow as its electrons' and holes', whose masses depend strongly on the functional, and whose real carriers often hop as small polarons."}, "notes": ["A carrier's mass is the harmonic mean over directions.", "The distance to the next band is the least at one k-point, among the states within 0.1 eV of the edge.", "The moments are held in their order, which a real crystal may have lost at 300 K. Another order, even of nearly the same energy, can halve or double a heavy mass.", "Values are capped at 50 mₑ. A heavier mass is only rough, and the interpolation's noise can make it far too light.", "The remaining notes are on the crystal's structure and ground state.", "Without a U, the gap in r²SCAN+rVV10 of a compound with moments on an open d shell can be several times too narrow.", "r²SCAN+rVV10 can choose the wrong magnetic order, or give one to a crystal that really has none."], "caution": "Some of these results are doubtful; see the notes after them.", "structure": {"cell": {"a": 14.265, "b": 4.8, "c": 5.22}, "sites": [["Ni", "4a", 0.205, 0.3173, 0], ["O", "4a", 0.0512, 0.4846, 0.3078], ["O", "4a", 0.1098, 0.5766, 0.1616], ["O", "4a", 0.095, 1.0738, 0.8875], ["O", "4a", 0.081, 1.0071, 0.6669], ["F", "4a", 0.207, 0.0994, 0.3037], ["F", "4a", 0.1981, 0.5219, 0.6872]], "relaxed_in": "r²SCAN+rVV10", "starting_structure": "a calculated one from the Alexandria database"}, "values": {"electron_mass_mₑ": 28, "electron_masses_by_direction_mₑ": {"along c": 10, "along b": "over 50", "along a": "over 50"}, "electron_density_of_states_mass_mₑ": 18, "effective_density_of_conduction_states_at_300_K_per_cm3": 1.8e+21, "distance_to_the_next_conduction_band_of_its_spin_eV": 0.0, "hole_mass_mₑ": 44, "hole_masses_by_direction_mₑ": {"along c": 24, "along b": 38, "along a": "over 50"}, "hole_density_of_states_mass_mₑ": 24, "effective_density_of_valence_states_at_300_K_per_cm3": 2.9e+21, "distance_to_the_next_valence_band_of_its_spin_eV": 0.0}, "ground_state": {"method": "r²SCAN+rVV10", "program": "dft", "energy_above_hull_meV_per_atom": 131, "magnetic_order": "antiferromagnetic"}, "notes_on_the_results": {"notes": ["Electrons: 10.4 mₑ along c, 110 along b and 1700 along a, with a harmonic mean of 28.5. Their density-of-states mass, with all bands and valleys, is 17.6 mₑ. Two bands of one spin meet at the edge.", "Holes: 24.3 mₑ along c, 37.8 along b and 1000 along a, with a harmonic mean of 43.8. Their density-of-states mass, with all bands and valleys, is 23.8 mₑ. Two bands of one spin meet at the edge.", "The gap of these bands, 1.56 eV, is well under HSE06's, 3.12, but HSE06 can overstate the gaps of such compounds, so either may be the nearer.", "The magnetic cell is twice as large as the crystal's primitive cell. That folds the bands, so the next band can be the same one, brought from another wavevector.", "A check of the slopes at some points suggests that the interpolation makes the holes about 9% too heavy.", "The remaining notes are on the crystal's structure and ground state.", "The crystal's relaxation moved far from the starting structure."]}, "run_times": {"this_property": ["r²SCAN+rVV10 single point with band energies, 8 runs (56 atoms, 60 k-points, spin-polarised): from 72 s (bands at 2 k-points) to 5.9 min (bands at 160 k-points) on 16 vCPUs (AMD EPYC), summing to 31 min.", "BoltzTraP2, band interpolation and Boltzmann transport (56 atoms, 48 bands, 142 irreducible k-points): 8 s on 4 vCPUs (AMD EPYC).", "Together these used 8.2 vCPU-hours."]}}